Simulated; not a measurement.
{"formula": "InMo3Se3", "space_group": "P6_3/m", "property": "electric field gradients and quadrupole couplings", "method": {"name": "r²SCAN+rVV10", "program": "dft", "known_error": "These runs use's own PAW data, which differ from the ground state's."}, "notes": ["The gradients are for atoms at rest. Vzz is the tensor's principal value of largest size. A coupling is the size of eQVzz/h, for the isotope's tabulated quadrupole moment Q (Stone, IAEA, INDC(NDS)-0833, 2021).", "Spin–orbit coupling is left out, which can move the gradients at and beside In. In our tests it moved some heavy elements' by next to nothing, and Bi's in Bi₂Se₃ by over half."], "caution": "Some of these results are doubtful; see the notes after them.", "values": {"sites": {"In": {"Vzz_1e21_V_per_m2": 1.14, "asymmetry": 0.0, "Vzz_axis": "along c", "isotope": "115In", "quadrupole_coupling_size_MHz": 21.2, "highest_NQR_line_MHz": 3.54}, "Mo": {"Vzz_1e21_V_per_m2": -6.59, "asymmetry": 0.77, "isotope": "95Mo", "quadrupole_coupling_size_MHz": 3.5, "highest_NQR_line_MHz": 0.963}, "Se": {"Vzz_1e21_V_per_m2": -7.38, "asymmetry": 0.7}}}, "structure": {"cell": {"a": 8.889, "c": 4.487}, "sites": [["In", "2c", "1/3", "2/3", 0.25], ["Mo", "6h", 0.1516, -0.0339, 0.25], ["Se", "6h", -0.0701, 0.6292, 0.25]], "relaxed_in": "r²SCAN+rVV10", "starting_structure": "a calculated one from the Materials Project"}, "ground_state": {"method": "r²SCAN+rVV10", "program": "dft", "energy_above_hull_meV_per_atom": 6, "magnetic_order": "none"}, "notes_on_the_results": {"notes": ["At In, a coarser mesh of k-points changes the gradient by 9%.", "By Löwdin's projections in the DFT code, In's p orbital along the axis of Vzz holds 0.31 electrons, and the two across it 0.35 each on average. These counts move charge from anions to cations, so they compare only between sites with like neighbours, and to about 0.03 electron. In our tests an imbalance of under 0.2 electron followed the gradient poorly.", "At Mo and Se, a coarser mesh of k-points may change the gradient by up to a quarter, or by 0.04 × 10²¹ V/m² where it is small.", "The remaining notes are on the crystal's structure and ground state.", "The crystal's relaxation moved far from the starting structure.", "The ground state's bands, in r²SCAN+rVV10, touch or overlap only slightly, and that functional can close a real gap."]}, "run_times": {"this_property": ["r²SCAN+rVV10 single point with electric field gradients (14 atoms, 686 k-points): 80 s on 4 vCPUs (Intel Xeon).", "r²SCAN+rVV10 single point with electric field gradients on a coarser k-mesh as a check (14 atoms, 396 k-points): 49 s on 4 vCPUs (Intel Xeon).", "r²SCAN+rVV10 single point (14 atoms, 396 k-points): 18 s on 16 vCPUs (AMD EPYC).", "Together these used 13 vCPU-minutes."]}}